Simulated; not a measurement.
{"formula": "C6H4Cl2N2NiS", "space_group": "Pmma", "property": "altermagnetism and spin splitting", "method": {"name": "r²SCAN+rVV10", "program": "dft", "known_error": "Its classing of a given order agreed with a second analysis for all 137 antiferromagnets in our tests, and r²SCAN overstated the largest splitting by 40% in the one metal that we set against photoemission (Yang et al., arXiv:2405.12575)."}, "notes": ["These values belong to the calculated collinear order, which may well not be the real one, and another order would have others.", "A mean splitting is over a k-mesh with points where symmetry allows no splitting, which in our tests made it typically 5% too low, and can hide most of a small one.", "The remaining notes are on the crystal's structure and ground state.", "Without a U, the gap in r²SCAN+rVV10 of a compound with moments on an open d shell can be several times too narrow.", "r²SCAN+rVV10 can choose the wrong magnetic order, or give one to a crystal that really has none."], "caution": "Some of these results are doubtful; see the notes after them.", "structure": {"cell": {"a": 12.598, "b": 3.53, "c": 8.707}, "sites": [["Ni", "2a", 0, 0, 0], ["C", "4i", 0.1361, 0, 0.3741], ["C", "4i", 0.1929, 0, 0.2347], ["C", "4i", 0.1937, 0, 0.5074], ["N", "4i", 0.1527, 0, 0.0908], ["H", "4i", 0.0505, 0, 0.3731], ["H", "4i", 0.1525, 0, 0.6166], ["S", "2e", 0.25, 0, 0.9691], ["Cl", "4j", 0.0516, 0.5, 0.8269]], "relaxed_in": "r²SCAN+rVV10", "starting_structure": "a measured one from the Crystallography Open Database"}, "values": {"is_altermagnet": true, "largest_spin_moment_within_a_sphere_μB": 1.59, "wave_type": "d", "mean_splitting_in_the_top_1_eV_of_filled_states_eV": 0.003, "mean_splitting_in_the_bottom_1_eV_of_empty_states_eV": 0.003, "largest_splitting_in_those_filled_states_eV": 0.032, "is_clearly_below_other_sorts_of_order": false, "best_other_order_less_best_altermagnet_meV_per_magnetic_atom": 0.1}, "ground_state": {"method": "r²SCAN+rVV10", "program": "dft", "energy_above_hull_meV_per_atom": 249, "magnetic_order": "antiferromagnetic"}, "notes_on_the_results": {"notes": ["In the calculated order, spins are parallel out to 3.53 Å, and opposed in all of the Ni–Ni pairs at 6.30 Å and in none at 7.06 Å. The real crystal's pattern can be another.", "It is an altermagnet, of d-wave type. No translation or inversion takes one spin's atoms to the other's, but a twofold rotation does. So the two spins' bands are split, with a sign that changes across two surfaces through Γ. Of the orders that were searched, the best that isn't an altermagnet lies within 0.5 meV per Ni of it, which is too close to rank. That compares the best order of each sort on the structure and k-points of the search's rougher runs, and so leaves out what each gains by relaxing. The two oppose about the same shares of the near pairs of spins, so a list of orders by those shares may show them as one. An order that alternates from cell to cell is no altermagnet. For each of the 7 distinct ways to double the cell, the one that is most like this order was also run, with no atom moved from this order's own relaxed structure. The lowest of those, which alternates across the (001) planes, lies within 0.5 meV per Ni of it, which is too close to rank. The energy that is given for the best other order counts the lowest of the doubled cells too.", "The splittings leave out spin–orbit coupling, and are between each band and the same band of the other spin at its k-point. The largest splitting found in the top 1 eV of the filled states is 0.032 eV, between −0.98 and −0.95 eV from the valence top, at a point near k = (0.26, 0.5, 0.31). Bands are paired in order of energy, which understates a splitting where they cross. Here k is in the reciprocal axes of the conventional cell."]}, "run_times": {"this_property": ["r²SCAN+rVV10 single point, 8 runs (spin-polarised): from 20 s (32 atoms, 80 k-points) to 42 s (64 atoms, 40 k-points) on 16 vCPUs (AMD EPYC), summing to 4.2 min."]}}